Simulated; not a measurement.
{"step": "NH3* + F* → NH2* + HF*", "face": "Mo(321)", "about": "Part of a network of reactions for the thermal atomic layer deposition of Mo on itself. The slab was cut from the crystal at rev-vdW-DF2's lattice (a = 3.149 Å), and is 8.2 Å thick, with its lowest 45% of atoms held. It has narrow (110) terraces, between close-packed steps. In rev-vdW-DF2's tests of this slab with Cl, CO and an adatom, a finer k-mesh than the energies' moved an energy of adsorption by up to 0.02 eV (0.9%), a wider cell (where the site was the same) by 0.010 eV (0.5%), and more held layers by 0.007 eV (0.4%), where the percentages are of those energies' mean size.", "method": "Plane-wave PAW DFT in our DFT code. rev-vdW-DF2 made the structures and vibrations, from starts that learned potentials proposed, and r²SCAN+rVV10, optB88-vdW and RPBE are single points on those structures. optB88-vdW is close kin to rev-vdW-DF2, so their agreement shows little, and RPBE has no dispersion, so it binds large fragments too weakly. A star marks what is adsorbed. Each fragment is alone in its cell on a clean face, where a film that grows is crowded and rough. Energies are electronic, with no zero-point energy unless they say so. The slab is Mo66, with its lowest 30 atoms held, in a cell of 1.11 nm² by 25 Å, with a dipole correction. Its k-mesh is 2×2 shifted for structures and 3×3 for energies, which are extrapolated from a Gaussian smearing of 0.2 eV. Each energy had a search for lower electronic states. rev-vdW-DF2's also tested for a magnet, and the other methods have spin only where it found one. Wavenumbers are with the slab held still, so by the reduced mass the stretch of a bond to one of its atoms is too low, by up to about half where that atom is much the lighter. Reactants and products are each at their lowest found, and apart, from runs that aren't among those timed here. Atoms count as bonded within 1.22 times the sum of their covalent radii plus 0.1 Å, and hollows of different stacking aren't told apart.", "search": "The learned potential PET-MAD began 18 scans and 40 guesses with the bonds half made, and refined the lowest, which it also tried at 24 other places. Another learned potential climbed from 32 copies of the lowest tops. DFT tried 3 of the lowest paths, and a lower one may exist. Moves between sites and conformers are taken to be faster than the step. One calculator jumped between all these structures, which is the likely cause of any warning on its trajectory's energy.", "known_errors": ["Against 15 barriers of small molecules on Ru, Rh, Ir and NiAl, derived from measurements (three are those of functionals that match molecular beams, one of them RPBE), the mean absolute error was 0.41 eV (46% of the mean size) in rev-vdW-DF2, 0.50 (55%) in r²SCAN+rVV10, 0.35 (39%) in optB88-vdW and 0.16 (18%) in RPBE. On average rev-vdW-DF2 put the 7 from the gas 0.56 eV (77%) too low, the 5 splittings on the surface 0.29 eV (31%) too low and the 3 recombinations 0.28 eV (22%) too high. In rev-vdW-DF2, 29 differences between them of over 0.2 eV (0.87 on average) were 58% off, and 86% had the right sign. So rev-vdW-DF2 missed our pass mark (0.2 eV and 25%, with differences under 50% off and 85% right in sign). RPBE met it. Trends between faces are barely tested. No measured case had a halogen, a precursor or a large ligand, or was on Mo or a silicide.", "A random 162 steps were searched again on PET-MAD alone, about three times as hard and from another seed. In rev-vdW-DF2 its top was over 0.1 eV lower (about 14% of a typical barrier) in 24, and that much higher in 11. Only 10 of the lower ones were converged saddles that lead to the products, and those were at most 0.5 eV lower.", "As a test of the program alone, VASP made r²SCAN+rVV10 single points on the same structures for 1099 steps of smaller fragments without spin. Its barriers differed from our DFT code's by a mean 0.004 eV (0.6% of their mean size), and by at most 0.03."], "outcome": "The top is a saddle that was converged on DFT's forces, with a negative curvature along its mode. DFT relaxations from its two sides gave the structures before and after it. Those could stop at 0.05 eV/Å, so either may be a shelf and no true minimum.", "top_above_the_reactants_eV": {"rev-vdW-DF2": 1.16, "r²SCAN+rVV10": 1.2, "optB88-vdW": 1.2, "RPBE": 1.17, "range": "0.04 eV, 3% of their mean size (0.04 eV without RPBE)"}, "reaction_energy_eV": {"rev-vdW-DF2": 0.83, "r²SCAN+rVV10": 0.9, "optB88-vdW": 0.89, "RPBE": 0.85, "range": "0.07 eV, 8% of their mean size (0.07 eV without RPBE)", "signs": "agree"}, "rates": {"about": "By transition-state theory, at kT/h over the highest in free energy of the top and the two sides, with no tunnelling, diffusion or count of equivalent paths. Where two fragments meet, a constant is per site, and is to be multiplied by both coverages. The adsorbate's atoms vibrate harmonically on a rigid slab, with imaginary modes and those under 50 cm⁻¹ raised to that, which understates the entropy of what is loosely bound.", "°C": [200, 300, 400], "forward": {"rev-vdW-DF2_zero_point_change_to_the_top_eV": -0.11, "rev-vdW-DF2_prefactor_over_the_top_at_300_°C_per_s": "1.4e+12", "log10_rate_constant_per_s": {"rev-vdW-DF2": [1.0, 2.9, 4.3], "r²SCAN+rVV10": [0.5, 2.5, 4.0], "optB88-vdW": [0.6, 2.6, 4.0], "RPBE": [0.8, 2.8, 4.2], "range": [0.5, 0.4, 0.3], "range_without_RPBE": [0.5, 0.4, 0.3]}}, "backward": {"rev-vdW-DF2_zero_point_change_to_the_top_eV": -0.01, "rev-vdW-DF2_prefactor_over_the_top_at_300_°C_per_s": "2.7e+12", "log10_rate_constant_per_s": {"rev-vdW-DF2": [9.0, 9.6, 10.0], "r²SCAN+rVV10": [9.3, 9.8, 10.2], "optB88-vdW": [9.2, 9.8, 10.1], "RPBE": [9.1, 9.7, 10.0], "range": [0.3, 0.2, 0.2], "range_without_RPBE": [0.3, 0.2, 0.2]}}}, "in_rev-vdW-DF2": {"apart": {"NH3*": "N to 1 Mo", "F*": "F to 2 Mo", "HF*": "F to 1 Mo", "NH2*": "N to 2 Mo"}, "along_the_path": {"before": {"eV_against_the_top_on_the_structures_mesh": -1.05, "parting_N1–H3_Å": 1.03, "forming_H3–F5_Å": 2.19, "bonded": "N to 1 Mo; F to 2 Mo"}, "top": {"eV_against_the_top_on_the_structures_mesh": 0.0, "parting_N1–H3_Å": 1.55, "forming_H3–F5_Å": 1.06, "bonded": "N to 2 Mo; F to 1 Mo"}, "after": {"eV_against_the_top_on_the_structures_mesh": -0.33, "parting_N1–H3_Å": 4.04, "forming_H3–F5_Å": 0.99, "bonded": "N to 2 Mo; F to 1 Mo"}}, "at_the_top": {"bonds_to_the_slab_Å": {"N1–Mo(s)": [2.22, 2.36], "F5–Mo(s)": [2.47]}, "own_bonds_Å": {"N1–H2": 1.03, "N1–H4": 1.03, "H3–F5": 1.06}, "bader_charge_e": -0.64, "bader_charges_e": {"N1": -1.24, "H2": 0.37, "H3": 0.62, "H4": 0.37, "F5": -0.75}, "work_function_eV": {"clean": 4.45, "with_it": 4.09}, "d_band_centre_of_the_bonded_atoms_when_clean_eV": -0.15, "largest_move_of_a_slab_atom_Å": 0.13, "wavenumbers_cm-1": "257i 72 108 121 242 421 530 648 693 1127 1153 1481 1672 3335 3421", "structure_Å": "N1 0.00 0.00 1.87; H2 -0.69 -0.33 2.55; H3 1.12 -1.02 2.18; H4 0.45 0.84 2.24; F5 1.87 -1.78 2.18; Mo(s) -1.30 0.88 0.10; Mo(s) 0.61 -0.99 -0.02; Mo(s) 2.61 -2.84 0.08"}}, "run_times": ["a search for a fragment's poses with the learned potential PET-MAD (70 atoms): 137 s on 16 vCPUs (AMD EPYC).", "a search for a step's saddles with the learned potential PET-MAD (71 atoms): 840 s on 16 vCPUs (AMD EPYC).", "rev-vdW-DF2 search for a saddle and its ends in our DFT code, with the learned potential PET-MAD choosing the steps, 2 runs (71 atoms): 1,133 to 1,714 s each on 16 vCPUs (AMD EPYC, Intel Xeon).", "rev-vdW-DF2 relaxation of a slab in our DFT code (66 atoms): 29 s on 16 vCPUs (AMD EPYC).", "rev-vdW-DF2 single point on a slab in our DFT code, with a search for lower electronic states, 3 runs (66 to 71 atoms): 16 to 521 s each on 16 vCPUs (AMD EPYC, Intel Xeon).", "r²SCAN+rVV10 single point on a slab in our DFT code, with a search for lower electronic states, 2 runs (66 to 71 atoms): 117 to 327 s each on 16 vCPUs (AMD EPYC, Intel Xeon).", "optB88-vdW single point on a slab in our DFT code, with a search for lower electronic states, 2 runs (66 to 71 atoms): 36 to 61 s each on 16 vCPUs (AMD EPYC).", "RPBE single point on a slab in our DFT code, with a search for lower electronic states, 2 runs (66 to 71 atoms): 34 to 53 s each on 16 vCPUs (AMD EPYC).", "searches for saddles and their ends with a learned potential, and not DFT (71 atoms): 8 s on one shared H100.", "rev-vdW-DF2 force constants of an adsorbate by finite differences in our DFT code (71 atoms): 414 s on 16 vCPUs (AMD EPYC)."]}